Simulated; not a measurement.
{"formula": "C26H16CuN4O4", "space_group": "P-1", "property": "Bader charges", "method": {"name": "r²SCAN+rVV10, with Bader's analysis of the density", "program": "our DFT code", "known_error": "In our tests on over 100 crystals, our DFT code's and VASP's mean charges of an element differed by 0.01 e in the median, and by about 0.3 e at most, in perchlorates, where our DFT code's match a calculation with all the electrons."}, "notes": ["Sites are numbered by element in the order of the structure's list, and are given only where an element's atoms differ by 0.05 e or more.", "A Bader charge is not an oxidation state: in a salt it's usually smaller, and in an alloy it also counts how the atoms share the space.", "Our own script averages the atoms' charges, and gives any maximum of the density on a bond between two like atoms of a non-metal or metalloid to those atoms.", "The remaining notes are on the crystal's structure and ground state.", "r²SCAN binds monovalent Cu in oxides too weakly against divalent Cu and the metal, by about 0.1 eV for each Cu atom in our test against measurement. So it makes Cu₂O unstable against CuO and Cu, though the real one is stable.", "Without a U, the gap in r²SCAN+rVV10 of a compound with moments on an open d shell can be several times too narrow.", "r²SCAN+rVV10 can choose the wrong magnetic order, or give one to a crystal that really has none."], "caution": "The crystal's structure or ground state is in some doubt; see the notes after the results.", "structure": {"cell": {"a": 5.064, "b": 9.127, "c": 12.045, "alpha": 106.39, "beta": 85.09, "gamma": 99.7}, "sites": [["N", "2i", 0.1847, 0.5709, 0.2854], ["N", "2i", 0.2006, 0.8229, 0.9953], ["H", "2i", 0.0353, 0.3282, 0.133], ["H", "2i", -0.0555, 0.0766, 0.4485], ["H", "2i", 0.1645, 0.4468, 0.8608], ["H", "2i", 0.1816, 0.5944, 0.5772], ["H", "2i", 0.2112, 0.1933, 0.6259], ["H", "2i", 0.3221, 0.2604, 0.8683], ["H", "2i", 0.4472, 0.7181, 0.752], ["H", "2i", 0.4651, 0.9518, 0.1218], ["Cu", "1a", 0, 0, 0], ["C", "2i", 0.0787, 0.0873, 0.2323], ["C", "2i", 0.1248, 0.6823, 0.9238], ["C", "2i", 0.1375, 0.1472, 0.4449], ["C", "2i", 0.2402, 0.5547, 0.9217], ["C", "2i", 0.2355, 0.1696, 0.3383], ["C", "2i", 0.3137, 0.6263, 0.3657], ["C", "2i", 0.2841, 0.2134, 0.5434], ["C", "2i", 0.3718, 0.6675, 0.5716], ["C", "2i", 0.4001, 0.8378, 0.0662], ["C", "2i", 0.4686, 0.6942, 0.4654], ["C", "2i", 0.4408, 0.5676, 0.998], ["C", "2i", 0.4786, 0.2851, 0.9295], ["C", "2i", 0.4801, 0.2638, 0.3309], ["O", "2i", 0.1242, 0.0072, 0.7622], ["O", "2i", 0.1778, 0.1213, 0.1389]], "relaxed_in": "r²SCAN+rVV10", "starting_structure": "a measured one from the Crystallography Open Database"}, "values": {"mean_charges_e": {"N": -1.3, "H": 0.11, "Cu": 1.15, "C": 0.28, "O": -1.23}, "charges_of_unlike_sites_e": {"H1": 0.15, "H2": 0.09, "H3": 0.1, "H4": 0.08, "H5": 0.1, "H6": 0.1, "H7": 0.09, "H8": 0.13, "C1": 1.72, "C2": 0.51, "C3": -0.02, "C4": -0.01, "C5": -0.02, "C6": 0.92, "C7": -0.01, "C8": -0.01, "C9": 0.52, "C10": 0.08, "C11": 0.0, "C12": -0.01, "C13": 0.0}, "mean_basin_volumes_Å3": {"N": 18.3, "H": 6.0, "Cu": 11.4, "C": 10.1, "O": 16.0}}, "ground_state": {"method": "r²SCAN+rVV10", "program": "our DFT code", "energy_above_hull_meV_per_atom": 253, "magnetic_order": "ferromagnetic", "kind_of_order_is_decided_in_this_method": false}, "notes_on_the_results": {"notes": ["The basins leave out 4% of the cell, where the density is under 0.001 electrons per bohr³.", "The remaining notes are on the crystal's structure and ground state.", "The crystal's relaxation moved far from the starting structure.", "Its volume ends 7% smaller than in the measured structure from which it began. The calculation leaves out thermal and zero-point expansion.", "The magnetic order is undecided, since the lowest states are too close to rank with confidence."]}, "run_times": {"this_property": ["Our DFT code, r²SCAN+rVV10 single point with Bader charges (51 atoms, 96 k-points, spin-polarised): 2.3 min on 16 vCPUs (AMD EPYC)."]}}